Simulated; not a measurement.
{"formula": "Ca2FeReO6", "space_group": "P2_1/c", "property": "dielectric response", "method": {"name": "PBEsol+U (U = 3.5 eV on Fe and 2.5 eV on Re) perturbation theory, at 0 K, in its magnetic order", "program": "dft", "known_error": "In our tests of PBEsol on magnetic insulators, nearly all with a U, the electronic permittivity was typically 17% above the measured one (17 crystals, whose mean errors ran from 5 to 40%), and the static one typically 15% off, mostly too high, and at worst by about 43% (19, many measured at room temperature), but no tested crystal had a moment on a 4d or 5d metal."}, "notes": ["The indices and the reflectance, at normal incidence, hold well below the gap and above the vibrations, and the polarisability is by Clausius and Mossotti's relation. A single permittivity is a mean over directions, and the single index and the reflectance follow from the mean electronic permittivity. The principal indices are listed lowest first, and the birefringence is their spread.", "Tensors have x along a and y in the plane of a and b, and a Born tensor is that of the atom at its site's listed position, with a row for each direction of the field. An element's sites are numbered in the structure's order.", "The listed frequencies are harmonic, at Γ and transverse, with each degenerate set given once. Stability away from Γ wasn't calculated.", "The values leave out spin–orbit coupling.", "The remaining notes are on the crystal's structure and ground state.", "The magnetic orders were compared without spin–orbit coupling, which is strong on Re, and can change which is lowest.", "r²SCAN+U can choose the wrong magnetic order, or give one to a crystal that really has none."], "caution": "Some of these results are doubtful; see the notes after them.", "structure": {"cell": {"a": 5.416, "b": 5.641, "c": 9.308, "beta": 124.95}, "sites": [["Ca", "4e", 0.2325, 0.0593, 0.7465], ["Fe", "2a", 0, 0, 0], ["Re", "2d", 0.5, 0, 0.5], ["O", "4e", 0.1619, 0.1896, 0.4518], ["O", "4e", 0.2736, 0.7215, 0.4515], ["O", "4e", 0.3489, 0.0298, 0.2543]], "relaxed_in": "r²SCAN+U (U = 2.5 eV on Fe)", "starting_structure": "a calculated one from the Materials Project"}, "values": {"static_permittivity": 26.3, "electronic_permittivity": 10.7, "ionic_permittivity": 15.7, "refractive_index": 3.26, "principal_refractive_indices": [3.123, 3.266, 3.398], "birefringence": 0.275, "reflectance_below_the_gap": 0.282, "electronic_polarisability_Å3_per_formula_unit": 21.0, "static_permittivity_tensor": [[24.4, 0, 1.2], [0, 24.8, 0], [1.2, 0, 29.8]], "electronic_permittivity_tensor": [[10.0, 0, 0.6], [0, 10.7, 0], [0.6, 0, 11.3]], "born_charges_e": [{"site": "Ca", "mean": 2.54, "tensor": [[2.56, 0.01, 0.12], [0.38, 2.6, 0.12], [-0.01, 0.21, 2.44]]}, {"site": "Fe", "mean": 2.59, "tensor": [[1.87, -0.19, -0.04], [0.5, 2.32, -0.19], [0.78, 0.22, 3.58]]}, {"site": "Re", "mean": 7.48, "tensor": [[7.23, 1.29, 0.73], [0.06, 8.13, 0.37], [0.29, -0.17, 7.08]]}, {"site": "O1", "mean": -2.4, "tensor": [[-3.22, 0.77, -0.33], [1.26, -2.38, 0.2], [-0.44, 0.17, -1.6]]}, {"site": "O2", "mean": -2.65, "tensor": [[-2.25, -1.55, -0.65], [-0.81, -3.72, -0.7], [-0.21, -0.45, -1.98]]}, {"site": "O3", "mean": -2.52, "tensor": [[-1.64, -0.09, 0.5], [0.11, -1.73, -0.04], [0.12, 0.38, -4.18]]}], "infrared_active_frequencies_cm-1": [91, 108, 123, 129, 144, 152, 171, 193, 198, 203, 206, 221, 231, 239, 240, 243, 262, 303, 307, 313, 317, 335, 340, 386, 410, 421, 439, 577, 578, 590, 592, 610, 619], "permittivity_that_each_adds": [0.09, 0.42, 0.0, 0.0, 0.17, 0.14, 1.71, 1.96, 0.52, 1.12, 0.0, 0.39, 1.58, 0.32, 0.04, 0.14, 0.65, 0.35, 0.13, 0.59, 0.69, 0.92, 0.43, 1.12, 0.13, 0.01, 0.08, 0.44, 0.37, 0.62, 0.0, 0.2, 0.34], "other_optical_frequencies_cm-1": [149, 155, 165, 183, 190, 204, 212, 235, 243, 254, 279, 300, 369, 397, 404, 420, 421, 450, 573, 584, 588, 664, 688, 751], "highest_polar_longitudinal_frequency_cm-1": 678}, "ground_state": {"method": "r²SCAN+U", "program": "dft", "energy_above_hull_meV_per_atom": 0, "magnetic_order": "ferrimagnetic"}, "notes_on_the_results": {"notes": ["In r²SCAN+U the gap is under 0.3 eV, so the crystal was relaxed again in PBEsol+U, with a U of 3.5 eV on Fe and 2.5 eV on Re. These results are for that crystal, and the structure that is given is the one from which it began. The new cell is 1.1% smaller, and its gap on the k-mesh is 0.38 eV.", "The k-mesh may be coarse for the vibrations. It wasn't refined further, since a small error in their forces would change the static permittivity by under 4%.", "The least direct gap is only 0.43 eV in PBEsol+U, whose gaps are usually too narrow, so the electronic permittivity and the figures that grow with it may be too large. In our tests r²SCAN's ε∞ was 7% above measurement in GaAs, but 29% in Cu₂O, whose band edge has d states.", "Of the 15.7 that the ions add to the mean permittivity, 1.96 comes from the vibration at 193 cm⁻¹ (kinetic energy 54% Fe, 22% O and 16% Ca), 1.71 from that at 171 cm⁻¹ (70% Ca, 16% O and 11% Re) and 1.58 from that at 231 cm⁻¹ (68% Fe and 19% O). The lowest vibration that adds 0.1 or more is at 108 cm⁻¹ (69% Re and 17% O), and adds 0.42. The polar vibrations' mean frequency, weighted by what each adds and taken over inverse squares, is 227 cm⁻¹.", "The lowest optical vibration's kinetic energy is 61% Re, 20% O and 14% Ca, and the highest one's 100% O.", "With so narrow a gap the electronic permittivity can be far off.", "The structure's symmetry forbids piezoelectricity.", "A separate calculation in HSE06, on the structure that is given, gave a mean electronic permittivity of 6.88. HSE06 was usually the nearer to measurement in our tests on magnets, so this record's electronic permittivity and indices may be too high by more than its known error says. But with so narrow a gap HSE06's can be far off too.", "The remaining notes are on the crystal's structure and ground state.", "The crystal has moments on Re, which has no U, and in our tests on such compounds so narrow a gap in r²SCAN+U was typically a seventh of HSE06's."]}, "run_times": {"this_property": ["PBEsol+U single point, 4 runs (20 atoms, spin-polarised): from 14 s (24 k-points, light settings) to 55 s (36 k-points) on 4 vCPUs (Intel Xeon), summing to 1.8 min.", "PBEsol+U single point, 2 runs (20 atoms, spin-polarised): 24 s (192 k-points) and 28 s (168 k-points) on 16 vCPUs (Intel Xeon).", "PBEsol+U search for the lowest filling of the orbitals, 2 runs (20 atoms, 12 k-points, spin-polarised, light settings): 17 s to 1.8 min each on 4 vCPUs (Intel Xeon).", "PBEsol+U relaxation (20 atoms, 90 k-points, spin-polarised, 8 steps): 28 s on 16 vCPUs (Intel Xeon).", "PBEsol+U single point with band energies, 3 runs (20 atoms, 168 k-points, spin-polarised): from 17 s (bands at 34 k-points) to 52 s (bands at 66 k-points) on 16 vCPUs (Intel Xeon), summing to 1.8 min.", "PBEsol+U DFPT Γ-point phonons, permittivity and Born charges with their ground state (20 atoms, 168 k-points, further k-points of its own for the field's response, spin-polarised): 23 min on 16 vCPUs (Intel Xeon).", "Together these used 7.2 vCPU-hours."]}}